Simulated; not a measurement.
{"fragment": "Mo(CH3NCH2)(N(CH3)2)", "formula": "MoC4H11N2", "face": "hexagonal MoSi₂(10-11)", "about": "Part of a network of reactions for the thermal atomic layer deposition of MoSi2 on itself. The slab was cut from the crystal at rev-vdW-DF2's lattice (a = 4.612, c = 6.600 Å), and is 6.8 Å thick, with its lowest 45% of atoms held and Si outermost. In rev-vdW-DF2 it had the lowest surface energy, by only 0.7%, of 24 endings of 6 low-index faces that aren't polar, each in its smallest cell, at chemical potentials midway between those of the film's equilibria with its two neighbouring solids. In rev-vdW-DF2's tests of this slab with Cl, CO and an adatom, a finer k-mesh than the energies' moved an energy of adsorption by up to 0.02 eV (1.5%), a wider cell (where the site was the same) by 0.02 eV (1.3%), and more held layers by 0.03 eV (2.0%), where the percentages are of those energies' mean size. The solid MoSi2 of a cycle's reactions is the usual form, against which this one's static energy is +0.028 eV an atom in rev-vdW-DF2. The film is taken to be this form of the crystal, though it may grow in another, or be amorphous.", "method": "Plane-wave PAW DFT. rev-vdW-DF2 made the structures and vibrations, from starts that learned potentials proposed, and r²SCAN+rVV10, optB88-vdW and RPBE are single points on those structures. optB88-vdW is close kin to rev-vdW-DF2, so their agreement shows little, and RPBE has no dispersion, so it binds large fragments too weakly. A star marks what is adsorbed. Each fragment is alone in its cell on a clean face, where a film that grows is crowded and rough. Energies are electronic, with no zero-point energy unless they say so. The slab is Mo18Si42, with its lowest 27 atoms held, in a cell of 1.07 nm² by 25 Å, with a dipole correction. Its k-mesh is 2×2 shifted for structures and 3×3 for energies, which are extrapolated from a Gaussian smearing of 0.2 eV. Each energy had a search for lower electronic states. rev-vdW-DF2's also tested for a magnet, and the other methods have spin only where it found one. Free molecules and solids were relaxed in rev-vdW-DF2 too, in cells and meshes of their own, and each method has one cutoff for them and the slab. Atoms count as bonded within 1.22 times the sum of their covalent radii plus 0.1 Å, and hollows of different stacking aren't told apart. Wavenumbers are with the slab held still, so by the reduced mass the stretch of a bond to one of its atoms is too low, by up to about half where that atom is much the lighter.", "search": "The learned potential PET-MAD relaxed 112 starts, which were made by docking it at random sites. It then tried 96 changes to the lowest. Another learned potential relaxed 144 more starts. DFT relaxed 5 of the proposed structures.", "known_errors": ["Against 9 binding energies of H, O and small molecules on Ru, Rh and Ir, derived from measurements, the mean absolute error was 0.33 eV (29% of the mean size) in rev-vdW-DF2, 0.49 (43%) in r²SCAN+rVV10, 0.33 (29%) in optB88-vdW and 0.29 (25%) in RPBE. In rev-vdW-DF2, all of them were too strong. RPBE's error is mostly that of NH₃ and two alkanes, which it binds too weakly or not at all. In rev-vdW-DF2, 7 differences between them of over 0.2 eV (0.61 on average) were 25% off, and 100% had the right sign. So rev-vdW-DF2 missed our pass mark (0.2 eV and 25%, with differences under 50% off and 85% right in sign). Trends between faces are barely tested. No measured case had a halogen, a precursor or a large ligand, or was on Mo or a compound.", "In all 26 whole reactions that were checked against tabulated enthalpies (of metal halides, carbonyls and RuO₄), all four methods put the way from the gaseous precursor to the film too far uphill, by a mean 1.6 to 1.9 eV a molecule (47% to 57% of the mean size). Their spread doesn't show this error, and how it's shared among the steps is unknown.", "A random 75 early fragments were searched again, about three times as hard and from another seed. In rev-vdW-DF2 that found a state over 0.1 eV lower (3% of a mean formation energy) in 6 of them, by at most 0.8 eV. The larger ones among them had had about 50 to 65 starts on PET-MAD, where later ones have 112."], "first_starts_that_became_something_else_on_PET-MAD": {"Mo(N(CH3)2)* + CH3NCH2*": 5, "Mo(CH3NCH2)* + N(CH3)2*": 2}, "formation_energy_eV": {"reaction": "Mo(solid) + 4 CH4(g) + 2 NH3(g) → Mo(CH3NCH2)(N(CH3)2)* + 5.5 H2(g)", "rev-vdW-DF2": 2.9, "r²SCAN+rVV10": 3.26, "optB88-vdW": 2.77, "RPBE": 4.81, "range": "2.04 eV, 59% of their mean size (0.49 eV without RPBE)", "signs": "agree"}, "in_rev-vdW-DF2": {"bonded": "Mo to 1 Mo and 4 Si; N to 1 Si", "bonds_to_the_slab_Å": {"Mo1–Si(s)": [2.5, 2.52, 2.54, 2.91], "Mo1–Mo(s)": [3.39], "N5–Si(s)": [1.87]}, "own_bonds_Å": {"Mo1–C2": 2.15, "Mo1–N5": 2.16, "C2–N5": 1.42, "N5–C6": 1.47, "Mo1–N14": 1.95, "C10–N14": 1.46, "N14–C15": 1.46}, "bader_charge_e": -0.22, "bader_charges_e": {"Mo1": 0.97, "C2": 0.11, "N5": -1.39, "C6": 0.31, "C10": 0.33, "N14": -1.06, "C15": 0.33}, "work_function_eV": {"clean": 5.07, "with_it": 3.83}, "d_band_centre_of_the_bonded_atoms_when_clean_eV": -0.28, "largest_move_of_a_slab_atom_Å": 0.23, "poses_and_their_eV_above_it_on_the_structures_mesh": [["Mo to 1 Mo and 4 Si; N to 1 Si", 0.0], ["Mo to 1 Mo and 4 Si; C to 1 Si; N to 1 Si", 0.01], ["Mo to 2 Mo and 4 Si; C to 1 Si; N to 1 Si", 0.03]], "structure_Å": "Mo1 0.00 0.00 1.21; C2 -1.16 1.68 1.87; H3 -1.14 2.63 1.33; H4 -1.16 1.77 2.96; N5 -2.04 0.68 1.38; C6 -2.96 0.03 2.33; H7 -3.83 0.69 2.50; H8 -3.32 -0.92 1.90; H9 -2.45 -0.17 3.28; C10 0.81 -2.02 3.34; H11 0.04 -2.59 2.82; H12 0.57 -1.97 4.42; H13 1.78 -2.55 3.22; N14 0.92 -0.67 2.79; C15 1.90 0.13 3.53; H16 1.92 1.16 3.17; H17 2.91 -0.31 3.41; H18 1.65 0.13 4.61; Mo(s) -0.19 1.68 -1.73; Si(s) 0.78 -0.66 -1.08; Si(s) -2.33 0.50 -0.45; Si(s) 1.68 1.49 0.05; Si(s) -1.17 -1.88 -0.04"}, "run_times": ["a search for a fragment's poses with the learned potential PET-MAD (78 atoms): 678 s on 16 vCPUs (AMD EPYC).", "relaxations with a learned potential, and not DFT (78 atoms): 32 s on one shared H100.", "rev-vdW-DF2 relaxation of a slab, 6 runs (60 to 78 atoms): 35 to 374 s each on 16 vCPUs (AMD EPYC, Intel Xeon).", "rev-vdW-DF2 single point on a slab, with a search for lower electronic states, 4 runs (60 to 78 atoms): 21 to 187 s each on 16 vCPUs (AMD EPYC, Intel Xeon).", "r²SCAN+rVV10 single point on a slab, with a search for lower electronic states, 2 runs (60 to 78 atoms): 94 to 393 s each on 16 vCPUs (Intel Xeon).", "optB88-vdW single point on a slab, with a search for lower electronic states, 2 runs (60 to 78 atoms): 28 to 38 s each on 16 vCPUs (AMD EPYC, Intel Xeon).", "RPBE single point on a slab, with a search for lower electronic states, 2 runs (60 to 78 atoms): 33 to 43 s each on 16 vCPUs (AMD EPYC, Intel Xeon).", "rev-vdW-DF2 force constants of an adsorbate by finite differences in the DFT code, 3 runs (78 atoms): 384 to 1,045 s each on 16 vCPUs (AMD EPYC, Intel Xeon)."]}